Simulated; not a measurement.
{"material": "Ta in Cu", "family": "solutes and stacking faults in copper", "design": {"metal": "Cu", "solute": "Ta"}, "subject": "A solute's effect on the intrinsic stacking fault of an fcc metal", "method": "The DFT code: r²SCAN with PAW at 420 eV and Gaussian smearing of 0.2 eV, extrapolated to none. Periodic stacks of six close-packed layers of four atoms, with and without an intrinsic fault, have their atoms relaxed in a fixed cell, on a mesh of 15×15×5 k-points, or 17×17×6 in Cu. A solute's volume comes from the stress in a cube of 108 atoms, which the learned potential PET-OMat relaxes first. It has 6×6×6 k-points, or 3×3×3 where a solute off centre leaves too little symmetry, which moved three solutes' volumes by 0.3 to 0.8 Å³. Solutes from Ti to Co, Nb to Ru and Ta to Os are given a starting spin. If PET-OMat finds that a rattle lowers any stack with the solute, all four start from its rattled minima. Those stacks, and the ones with spin in Ag or Au, have 11×11×4 k-points, or 13×13×5 in Cu. Those with Fe or Co have 9×9×3, which moved their unrelaxed slopes by under 0.2 mJ/m². They are also relaxed from four random fillings of that atom's d shell, and the lowest state counts.", "check_against_measurements": {"summary": "Six pure metals' faults were compared with the medians of electron microscopy's values (among them Cockayne 1971, Stobbs 1971, Jenkins 1972, Carter 1977, Mills 1989 and Balk 2001), and the ratio between two of them was about 30% off. Five solutes' slopes were 1.6 mJ/m² off for each at.%, against 2.7 for predicting no change: Sn in Ag (Ruff 1967), and in Cu, where ours were all steeper, Al (Carter 1977 and others), Mn (Phil. Mag. A 56, 161, 1987), Zn (Howie 1961) and Ge (J. Phys. Soc. Japan 18 Suppl. II, 118, 1963), the last two being single alloys of 8 to 10 at.% that we set against other studies' pure Cu. A sixth, Mg in Al (Kritzinger 1967), whose measured change is within its own error, was missed by 36. Those slopes took the pure metal as the zero. After tests in thicker stacks the third layer replaced it, and the same five are then 0.95 mJ/m² off, which is no fresh test. Differences between solutes were tested only within Cu, while nothing checks a solute in Au or the added volume.", "properties": {"slope of the stacking-fault energy": {"bar": "missed, with an error of 1.6 mJ/m² on five solutes in Cu and Ag, which is just at the bar and beats the 2.7 of predicting no change, though counting an imprecise measurement in Al would make both about 15, and the slope's zero has since been changed", "least_change_taken_as_resolved": "2.4 mJ/m² per at.%"}}}, "limits": "All is at 0 K. The solute takes the place of a metal atom and lies at random, so it doesn't gather at the fault, and whether it would dissolve or precipitate isn't tested. Each solute has six images of itself two bond lengths away in its layer, with their spins parallel. The third layer is the slope's zero, which leaves out whatever the solute does from afar, as by swelling the lattice. For six solutes in Cu, five of them picked since their third layer lay far from the pure metal's value, stacks of twelve layers gave slopes within 1.0 mJ/m² of these with their own farthest layer as the zero, and within 2.6 with the pure metal as the zero. All four slopes that were checked in Cu were 0.4 to 1.2 mJ/m² too negative, so the sign of a slope smaller than that is unsure. Lower states are sought only in the stacks with Fe or Co, from four other starts, which may miss one. Any other cell with spin starts from one state.", "values": [{"property": "volume that one dissolved atom adds", "value": 7.861, "unit": "Å³"}, {"property": "stacking-fault energy of the pure metal", "value": 51.074, "unit": "mJ/m²"}, {"property": "slope of the stacking-fault energy", "value": -0.376, "unit": "mJ/m² per at.%"}], "report": "Cu is fcc here, with a = 3.577 Å and a bulk modulus of 163 GPa.\nIn the grain, Ta (in place of one Cu, 12 neighbours at 2.59 Å and the next at 3.58) changes the volume by +7.86 Å³, or +69% of one Cu atom's. The learned potential PET-OMat relaxed that cell, and r²SCAN relaxed it further.\nAt 0 K, the intrinsic stacking fault of pure Cu costs 51.1 mJ/m². With Ta as a quarter of the first, second or third layer from the fault, it costs 23.7, 23.6 or 26.0. In so thin a stack the solute's images can shift all three alike, so the third is taken as the zero. A random solution has the first two's differences from it on both sides of the fault, so each at.% changes the fault's energy by -0.38 mJ/m².\nTa started with a spin, and keeps 0.0 µB with no fault, and 0.0, 0.0 and 0.0 µB with one.", "cells": [{"cell": "clean grain", "dft_version": "0.2.0", "k_mesh": [6, 6, 6], "energy_eV": -716173.368090774, "stress_GPa": [[-0.0239, 0.0, -0.0], [0.0, -0.0239, -0.0], [-0.0, -0.0, -0.0239]], "total_site_moment_bohr_magnetons": 0.0, "start_made_by": "the ideal lattice", "start_angstrom": {"symbols": ["Cu", "Cu", "Cu", "Cu", "Cu", "Cu", "Cu", "Cu", "Cu", "Cu", "Cu", "Cu", "Cu", "Cu", "Cu", "Cu", "Cu", "Cu", "Cu", "Cu", "Cu", "Cu", "Cu", "Cu", "Cu", "Cu", "Cu", "Cu", "Cu", "Cu", "Cu", "Cu", "Cu", "Cu", "Cu", "Cu", "Cu", "Cu", "Cu", "Cu", "Cu", "Cu", "Cu", "Cu", "Cu", "Cu", "Cu", "Cu", "Cu", "Cu", "Cu", "Cu", "Cu", "Cu", "Cu", "Cu", "Cu", "Cu", "Cu", "Cu", "Cu", "Cu", "Cu", "Cu", "Cu", "Cu", "Cu", "Cu", "Cu", "Cu", "Cu", "Cu", "Cu", "Cu", "Cu", "Cu", "Cu", "Cu", "Cu", "Cu", "Cu", "Cu", "Cu", "Cu", "Cu", "Cu", "Cu", "Cu", "Cu", "Cu", "Cu", "Cu", "Cu", "Cu", "Cu", "Cu", "Cu", "Cu", "Cu", "Cu", "Cu", "Cu", "Cu", "Cu", "Cu", "Cu", "Cu", "Cu"], "cell": [[10.7304, 0.0, 0.0], [0.0, 10.7304, 0.0], [0.0, 0.0, 10.7304]], "positions": [[0.0, 0.0, 0.0], [0.0, 1.7884, 1.7884], [1.7884, 0.0, 1.7884], [1.7884, 1.7884, 0.0], [0.0, 0.0, 3.5768], [0.0, 1.7884, 5.3652], [1.7884, 0.0, 5.3652], [1.7884, 1.7884, 3.5768], [0.0, 0.0, 7.1536], [0.0, 1.7884, 8.942], [1.7884, 0.0, 8.942], [1.7884, 1.7884, 7.1536], [0.0, 3.5768, 0.0], [0.0, 5.3652, 1.7884], [1.7884, 3.5768, 1.7884], [1.7884, 5.3652, 0.0], [0.0, 3.5768, 3.5768], [0.0, 5.3652, 5.3652], [1.7884, 3.5768, 5.3652], [1.7884, 5.3652, 3.5768], [0.0, 3.5768, 7.1536], [0.0, 5.3652, 8.942], [1.7884, 3.5768, 8.942], [1.7884, 5.3652, 7.1536], [0.0, 7.1536, 0.0], [0.0, 8.942, 1.7884], [1.7884, 7.1536, 1.7884], [1.7884, 8.942, 0.0], [0.0, 7.1536, 3.5768], [0.0, 8.942, 5.3652], [1.7884, 7.1536, 5.3652], [1.7884, 8.942, 3.5768], [0.0, 7.1536, 7.1536], [0.0, 8.942, 8.942], [1.7884, 7.1536, 8.942], [1.7884, 8.942, 7.1536], [3.5768, 0.0, 0.0], [3.5768, 1.7884, 1.7884], [5.3652, 0.0, 1.7884], [5.3652, 1.7884, 0.0], [3.5768, 0.0, 3.5768], [3.5768, 1.7884, 5.3652], [5.3652, 0.0, 5.3652], [5.3652, 1.7884, 3.5768], [3.5768, 0.0, 7.1536], [3.5768, 1.7884, 8.942], [5.3652, 0.0, 8.942], [5.3652, 1.7884, 7.1536], [3.5768, 3.5768, 0.0], [3.5768, 5.3652, 1.7884], [5.3652, 3.5768, 1.7884], [5.3652, 5.3652, 0.0], [3.5768, 3.5768, 3.5768], [3.5768, 5.3652, 5.3652], [5.3652, 3.5768, 5.3652], [5.3652, 5.3652, 3.5768], [3.5768, 3.5768, 7.1536], [3.5768, 5.3652, 8.942], [5.3652, 3.5768, 8.942], [5.3652, 5.3652, 7.1536], [3.5768, 7.1536, 0.0], [3.5768, 8.942, 1.7884], [5.3652, 7.1536, 1.7884], [5.3652, 8.942, 0.0], [3.5768, 7.1536, 3.5768], [3.5768, 8.942, 5.3652], [5.3652, 7.1536, 5.3652], [5.3652, 8.942, 3.5768], [3.5768, 7.1536, 7.1536], [3.5768, 8.942, 8.942], [5.3652, 7.1536, 8.942], [5.3652, 8.942, 7.1536], [7.1536, 0.0, 0.0], [7.1536, 1.7884, 1.7884], [8.942, 0.0, 1.7884], [8.942, 1.7884, 0.0], [7.1536, 0.0, 3.5768], [7.1536, 1.7884, 5.3652], [8.942, 0.0, 5.3652], [8.942, 1.7884, 3.5768], [7.1536, 0.0, 7.1536], [7.1536, 1.7884, 8.942], [8.942, 0.0, 8.942], [8.942, 1.7884, 7.1536], [7.1536, 3.5768, 0.0], [7.1536, 5.3652, 1.7884], [8.942, 3.5768, 1.7884], [8.942, 5.3652, 0.0], [7.1536, 3.5768, 3.5768], [7.1536, 5.3652, 5.3652], [8.942, 3.5768, 5.3652], [8.942, 5.3652, 3.5768], [7.1536, 3.5768, 7.1536], [7.1536, 5.3652, 8.942], [8.942, 3.5768, 8.942], [8.942, 5.3652, 7.1536], [7.1536, 7.1536, 0.0], [7.1536, 8.942, 1.7884], [8.942, 7.1536, 1.7884], [8.942, 8.942, 0.0], [7.1536, 7.1536, 3.5768], [7.1536, 8.942, 5.3652], [8.942, 7.1536, 5.3652], [8.942, 8.942, 3.5768], [7.1536, 7.1536, 7.1536], [7.1536, 8.942, 8.942], [8.942, 7.1536, 8.942], [8.942, 8.942, 7.1536]]}, "relaxed_by_dft_angstrom": {"symbols": ["Cu", "Cu", "Cu", "Cu", "Cu", "Cu", "Cu", "Cu", "Cu", "Cu", "Cu", "Cu", "Cu", "Cu", "Cu", "Cu", "Cu", "Cu", "Cu", "Cu", "Cu", "Cu", "Cu", "Cu", "Cu", "Cu", "Cu", "Cu", "Cu", "Cu", "Cu", "Cu", "Cu", "Cu", "Cu", "Cu", "Cu", "Cu", "Cu", "Cu", "Cu", "Cu", "Cu", "Cu", "Cu", "Cu", "Cu", "Cu", "Cu", "Cu", "Cu", "Cu", "Cu", "Cu", "Cu", "Cu", "Cu", "Cu", "Cu", "Cu", "Cu", "Cu", "Cu", "Cu", "Cu", "Cu", "Cu", "Cu", "Cu", "Cu", "Cu", "Cu", "Cu", "Cu", "Cu", "Cu", "Cu", "Cu", "Cu", "Cu", "Cu", "Cu", "Cu", "Cu", "Cu", "Cu", "Cu", "Cu", "Cu", "Cu", "Cu", "Cu", "Cu", "Cu", "Cu", "Cu", "Cu", "Cu", "Cu", "Cu", "Cu", "Cu", "Cu", "Cu", "Cu", "Cu", "Cu", "Cu"], "cell": [[10.7304, 0.0, 0.0], [0.0, 10.7304, 0.0], [0.0, 0.0, 10.7304]], "positions": [[-0.0, -0.0, -0.0], [-0.0, 1.7884, 1.7884], [1.7884, -0.0, 1.7884], [1.7884, 1.7884, -0.0], [-0.0, -0.0, 3.5768], [-0.0, 1.7884, 5.3652], [1.7884, -0.0, 5.3652], [1.7884, 1.7884, 3.5768], [-0.0, -0.0, 7.1536], [-0.0, 1.7884, 8.942], [1.7884, -0.0, 8.942], [1.7884, 1.7884, 7.1536], [-0.0, 3.5768, -0.0], [-0.0, 5.3652, 1.7884], [1.7884, 3.5768, 1.7884], [1.7884, 5.3652, -0.0], [-0.0, 3.5768, 3.5768], [-0.0, 5.3652, 5.3652], [1.7884, 3.5768, 5.3652], [1.7884, 5.3652, 3.5768], [-0.0, 3.5768, 7.1536], [-0.0, 5.3652, 8.942], [1.7884, 3.5768, 8.942], [1.7884, 5.3652, 7.1536], [-0.0, 7.1536, -0.0], [-0.0, 8.942, 1.7884], [1.7884, 7.1536, 1.7884], [1.7884, 8.942, -0.0], [-0.0, 7.1536, 3.5768], [-0.0, 8.942, 5.3652], [1.7884, 7.1536, 5.3652], [1.7884, 8.942, 3.5768], [-0.0, 7.1536, 7.1536], [-0.0, 8.942, 8.942], [1.7884, 7.1536, 8.942], [1.7884, 8.942, 7.1536], [3.5768, -0.0, -0.0], [3.5768, 1.7884, 1.7884], [5.3652, -0.0, 1.7884], [5.3652, 1.7884, -0.0], [3.5768, -0.0, 3.5768], [3.5768, 1.7884, 5.3652], [5.3652, -0.0, 5.3652], [5.3652, 1.7884, 3.5768], [3.5768, -0.0, 7.1536], [3.5768, 1.7884, 8.942], [5.3652, -0.0, 8.942], [5.3652, 1.7884, 7.1536], [3.5768, 3.5768, -0.0], [3.5768, 5.3652, 1.7884], [5.3652, 3.5768, 1.7884], [5.3652, 5.3652, -0.0], [3.5768, 3.5768, 3.5768], [3.5768, 5.3652, 5.3652], [5.3652, 3.5768, 5.3652], [5.3652, 5.3652, 3.5768], [3.5768, 3.5768, 7.1536], [3.5768, 5.3652, 8.942], [5.3652, 3.5768, 8.942], [5.3652, 5.3652, 7.1536], [3.5768, 7.1536, -0.0], [3.5768, 8.942, 1.7884], [5.3652, 7.1536, 1.7884], [5.3652, 8.942, -0.0], [3.5768, 7.1536, 3.5768], [3.5768, 8.942, 5.3652], [5.3652, 7.1536, 5.3652], [5.3652, 8.942, 3.5768], [3.5768, 7.1536, 7.1536], [3.5768, 8.942, 8.942], [5.3652, 7.1536, 8.942], [5.3652, 8.942, 7.1536], [7.1536, -0.0, -0.0], [7.1536, 1.7884, 1.7884], [8.942, -0.0, 1.7884], [8.942, 1.7884, -0.0], [7.1536, -0.0, 3.5768], [7.1536, 1.7884, 5.3652], [8.942, -0.0, 5.3652], [8.942, 1.7884, 3.5768], [7.1536, -0.0, 7.1536], [7.1536, 1.7884, 8.942], [8.942, -0.0, 8.942], [8.942, 1.7884, 7.1536], [7.1536, 3.5768, -0.0], [7.1536, 5.3652, 1.7884], [8.942, 3.5768, 1.7884], [8.942, 5.3652, -0.0], [7.1536, 3.5768, 3.5768], [7.1536, 5.3652, 5.3652], [8.942, 3.5768, 5.3652], [8.942, 5.3652, 3.5768], [7.1536, 3.5768, 7.1536], [7.1536, 5.3652, 8.942], [8.942, 3.5768, 8.942], [8.942, 5.3652, 7.1536], [7.1536, 7.1536, -0.0], [7.1536, 8.942, 1.7884], [8.942, 7.1536, 1.7884], [8.942, 8.942, -0.0], [7.1536, 7.1536, 3.5768], [7.1536, 8.942, 5.3652], [8.942, 7.1536, 5.3652], [8.942, 8.942, 3.5768], [7.1536, 7.1536, 7.1536], [7.1536, 8.942, 8.942], [8.942, 7.1536, 8.942], [8.942, 8.942, 7.1536]]}}, {"cell": "grain with one Ta", "site": "in place of one Cu, 12 neighbours at 2.59 Å and the next at 3.58", "energy_from_the_grain_eV": 0.0, "dft_version": "0.2.0", "k_mesh": [6, 6, 6], "energy_eV": -719485.2850826131, "stress_GPa": [[-1.0622, -0.0, -0.0], [-0.0, -1.0622, -0.0], [-0.0, -0.0, -1.0622]], "total_site_moment_bohr_magnetons": 0.0, "start_made_by": "relaxation in the learned potential PET-OMat", "start_angstrom": {"symbols": ["Ta", "Cu", "Cu", "Cu", "Cu", "Cu", "Cu", "Cu", "Cu", "Cu", "Cu", "Cu", "Cu", "Cu", "Cu", "Cu", "Cu", "Cu", "Cu", "Cu", "Cu", "Cu", "Cu", "Cu", "Cu", "Cu", "Cu", "Cu", "Cu", "Cu", "Cu", "Cu", "Cu", "Cu", "Cu", "Cu", "Cu", "Cu", "Cu", "Cu", "Cu", "Cu", "Cu", "Cu", "Cu", "Cu", "Cu", "Cu", "Cu", "Cu", "Cu", "Cu", "Cu", "Cu", "Cu", "Cu", "Cu", "Cu", "Cu", "Cu", "Cu", "Cu", "Cu", "Cu", "Cu", "Cu", "Cu", "Cu", "Cu", "Cu", "Cu", "Cu", "Cu", "Cu", "Cu", "Cu", "Cu", "Cu", "Cu", "Cu", "Cu", "Cu", "Cu", "Cu", "Cu", "Cu", "Cu", "Cu", "Cu", "Cu", "Cu", "Cu", "Cu", "Cu", "Cu", "Cu", "Cu", "Cu", "Cu", "Cu", "Cu", "Cu", "Cu", "Cu", "Cu", "Cu", "Cu", "Cu"], "cell": [[10.7304, 0.0, 0.0], [0.0, 10.7304, 0.0], [0.0, 0.0, 10.7304]], "positions": [[0.001142, 0.002503, 0.005775], [0.001142, 1.829852, 1.833124], [1.82849, 0.002503, 1.833124], [1.82849, 1.829852, 0.005775], [0.001142, 0.002503, 3.583885], [0.001142, 1.791858, 5.370975], [1.790496, 0.002503, 5.370975], [1.798057, 1.799419, 3.594717], [0.001142, 0.002503, 7.158066], [0.001142, 1.829852, 8.908826], [1.82849, 0.002503, 8.908826], [1.798057, 1.799419, 7.147233], [0.001142, 3.580613, 0.005775], [0.001142, 5.367703, 1.79513], [1.798057, 3.591445, 1.802691], [1.790496, 5.367703, 0.005775], [0.001142, 3.597497, 3.600769], [0.001142, 5.367703, 5.370975], [1.794046, 3.583785, 5.370975], [1.794046, 5.367703, 3.587057], [0.001142, 3.597497, 7.141181], [0.001142, 5.367703, 8.94682], [1.798057, 3.591445, 8.939259], [1.794046, 5.367703, 7.154894], [0.001142, 7.154794, 0.005775], [0.001142, 8.905554, 1.833124], [1.798057, 7.143961, 1.802691], [1.82849, 8.905554, 0.005775], [0.001142, 7.137909, 3.600769], [0.001142, 8.943548, 5.370975], [1.794046, 7.151622, 5.370975], [1.798057, 8.935987, 3.594717], [0.001142, 7.137909, 7.141181], [0.001142, 8.905554, 8.908826], [1.798057, 7.143961, 8.939259], [1.798057, 8.935987, 7.147233], [3.579251, 0.002503, 0.005775], [3.590084, 1.799419, 1.802691], [5.366342, 0.002503, 1.79513], [5.366342, 1.791858, 0.005775], [3.596135, 0.002503, 3.600769], [3.582423, 1.795408, 5.370975], [5.366342, 0.002503, 5.370975], [5.366342, 1.795408, 3.587057], [3.596135, 0.002503, 7.141181], [3.590084, 1.799419, 8.939259], [5.366342, 0.002503, 8.94682], [5.366342, 1.795408, 7.154894], [3.596135, 3.597497, 0.005775], [3.582423, 5.367703, 1.79868], [5.366342, 3.583785, 1.79868], [5.366342, 5.367703, 0.005775], [3.582742, 3.584104, 3.587376], [3.581517, 5.367703, 5.370975], [5.366342, 3.582879, 5.370975], [5.366342, 5.367703, 3.586151], [3.582742, 3.584104, 7.154574], [3.582423, 5.367703, 8.94327], [5.366342, 3.583785, 8.94327], [5.366342, 5.367703, 7.1558], [3.596135, 7.137909, 0.005775], [3.590084, 8.935987, 1.802691], [5.366342, 7.151622, 1.79868], [5.366342, 8.943548, 0.005775], [3.582742, 7.151302, 3.587376], [3.582423, 8.939998, 5.370975], [5.366342, 7.152528, 5.370975], [5.366342, 8.939998, 3.587057], [3.582742, 7.151302, 7.154574], [3.590084, 8.935987, 8.939259], [5.366342, 7.151622, 8.94327], [5.366342, 8.939998, 7.154894], [7.153432, 0.002503, 0.005775], [7.142599, 1.799419, 1.802691], [8.904193, 0.002503, 1.833124], [8.904193, 1.829852, 0.005775], [7.136548, 0.002503, 3.600769], [7.15026, 1.795408, 5.370975], [8.942187, 0.002503, 5.370975], [8.934626, 1.799419, 3.594717], [7.136548, 0.002503, 7.141181], [7.142599, 1.799419, 8.939259], [8.904193, 0.002503, 8.908826], [8.934626, 1.799419, 7.147233], [7.136548, 3.597497, 0.005775], [7.15026, 5.367703, 1.79868], [8.934626, 3.591445, 1.802691], [8.942187, 5.367703, 0.005775], [7.149941, 3.584104, 3.587376], [7.151166, 5.367703, 5.370975], [8.938637, 3.583785, 5.370975], [8.938637, 5.367703, 3.587057], [7.149941, 3.584104, 7.154574], [7.15026, 5.367703, 8.94327], [8.934626, 3.591445, 8.939259], [8.938637, 5.367703, 7.154894], [7.136548, 7.137909, 0.005775], [7.142599, 8.935987, 1.802691], [8.934626, 7.143961, 1.802691], [8.904193, 8.905554, 0.005775], [7.149941, 7.151302, 3.587376], [7.15026, 8.939998, 5.370975], [8.938637, 7.151622, 5.370975], [8.934626, 8.935987, 3.594717], [7.149941, 7.151302, 7.154574], [7.142599, 8.935987, 8.939259], [8.934626, 7.143961, 8.939259], [8.934626, 8.935987, 7.147233]]}, "relaxed_by_dft_angstrom": {"symbols": ["Ta", "Cu", "Cu", "Cu", "Cu", "Cu", "Cu", "Cu", "Cu", "Cu", "Cu", "Cu", "Cu", "Cu", "Cu", "Cu", "Cu", "Cu", "Cu", "Cu", "Cu", "Cu", "Cu", "Cu", "Cu", "Cu", "Cu", "Cu", "Cu", "Cu", "Cu", "Cu", "Cu", "Cu", "Cu", "Cu", "Cu", "Cu", "Cu", "Cu", "Cu", "Cu", "Cu", "Cu", "Cu", "Cu", "Cu", "Cu", "Cu", "Cu", "Cu", "Cu", "Cu", "Cu", "Cu", "Cu", "Cu", "Cu", "Cu", "Cu", "Cu", "Cu", "Cu", "Cu", "Cu", "Cu", "Cu", "Cu", "Cu", "Cu", "Cu", "Cu", "Cu", "Cu", "Cu", "Cu", "Cu", "Cu", "Cu", "Cu", "Cu", "Cu", "Cu", "Cu", "Cu", "Cu", "Cu", "Cu", "Cu", "Cu", "Cu", "Cu", "Cu", "Cu", "Cu", "Cu", "Cu", "Cu", "Cu", "Cu", "Cu", "Cu", "Cu", "Cu", "Cu", "Cu", "Cu", "Cu"], "cell": [[10.7304, 0.0, 0.0], [0.0, 10.7304, 0.0], [0.0, 0.0, 10.7304]], "positions": [[0.001142, 0.002503, 0.005775], [0.001142, 1.834496, 1.837768], [1.833134, 0.002503, 1.837768], [1.833134, 1.834496, 0.005775], [0.001142, 0.002503, 3.582237], [0.001142, 1.79124, 5.370975], [1.789879, 0.002503, 5.370975], [1.798656, 1.800018, 3.596159], [0.001142, 0.002503, 7.159714], [0.001142, 1.834496, 8.904183], [1.833134, 0.002503, 8.904183], [1.798656, 1.800018, 7.145792], [0.001142, 3.578965, 0.005775], [0.001142, 5.367703, 1.794512], [1.798656, 3.592887, 1.80329], [1.789879, 5.367703, 0.005775], [0.001142, 3.598431, 3.601703], [0.001142, 5.367703, 5.370975], [1.794508, 3.584289, 5.370975], [1.794508, 5.367703, 3.587561], [0.001142, 3.598431, 7.140248], [0.001142, 5.367703, 8.947438], [1.798656, 3.592887, 8.93866], [1.794508, 5.367703, 7.154389], [0.001142, 7.156442, 0.005775], [0.001142, 8.900911, 1.837768], [1.798656, 7.14252, 1.80329], [1.833134, 8.900911, 0.005775], [0.001142, 7.136976, 3.601703], [0.001142, 8.944166, 5.370975], [1.794508, 7.151117, 5.370975], [1.798656, 8.935388, 3.596159], [0.001142, 7.136976, 7.140248], [0.001142, 8.900911, 8.904183], [1.798656, 7.14252, 8.93866], [1.798656, 8.935388, 7.145792], [3.577603, 0.002503, 0.005775], [3.591525, 1.800018, 1.80329], [5.366342, 0.002503, 1.794512], [5.366342, 1.79124, 0.005775], [3.597069, 0.002503, 3.601703], [3.582928, 1.79587, 5.370975], [5.366342, 0.002503, 5.370975], [5.366342, 1.79587, 3.587561], [3.597069, 0.002503, 7.140248], [3.591525, 1.800018, 8.93866], [5.366342, 0.002503, 8.947438], [5.366342, 1.79587, 7.154389], [3.597069, 3.598431, 0.005775], [3.582928, 5.367703, 1.799142], [5.366342, 3.584289, 1.799142], [5.366342, 5.367703, 0.005775], [3.582601, 3.583962, 3.587234], [3.582029, 5.367703, 5.370975], [5.366342, 3.58339, 5.370975], [5.366342, 5.367703, 3.586662], [3.582601, 3.583962, 7.154716], [3.582928, 5.367703, 8.942809], [5.366342, 3.584289, 8.942809], [5.366342, 5.367703, 7.155288], [3.597069, 7.136976, 0.005775], [3.591525, 8.935388, 1.80329], [5.366342, 7.151117, 1.799142], [5.366342, 8.944166, 0.005775], [3.582601, 7.151444, 3.587234], [3.582928, 8.939537, 5.370975], [5.366342, 7.152016, 5.370975], [5.366342, 8.939537, 3.587561], [3.582601, 7.151444, 7.154716], [3.591525, 8.935388, 8.93866], [5.366342, 7.151117, 8.942809], [5.366342, 8.939537, 7.154389], [7.15508, 0.002503, 0.005775], [7.141158, 1.800018, 1.80329], [8.899549, 0.002503, 1.837768], [8.899549, 1.834496, 0.005775], [7.135614, 0.002503, 3.601703], [7.149756, 1.79587, 5.370975], [8.942804, 0.002503, 5.370975], [8.934027, 1.800018, 3.596159], [7.135614, 0.002503, 7.140248], [7.141158, 1.800018, 8.93866], [8.899549, 0.002503, 8.904183], [8.934027, 1.800018, 7.145792], [7.135614, 3.598431, 0.005775], [7.149756, 5.367703, 1.799142], [8.934027, 3.592887, 1.80329], [8.942804, 5.367703, 0.005775], [7.150083, 3.583962, 3.587234], [7.150654, 5.367703, 5.370975], [8.938175, 3.584289, 5.370975], [8.938175, 5.367703, 3.587561], [7.150083, 3.583962, 7.154716], [7.149756, 5.367703, 8.942809], [8.934027, 3.592887, 8.93866], [8.938175, 5.367703, 7.154389], [7.135614, 7.136976, 0.005775], [7.141158, 8.935388, 1.80329], [8.934027, 7.14252, 1.80329], [8.899549, 8.900911, 0.005775], [7.150083, 7.151444, 3.587234], [7.149756, 8.939537, 5.370975], [8.938175, 7.151117, 5.370975], [8.934027, 8.935388, 3.596159], [7.150083, 7.151444, 7.154716], [7.141158, 8.935388, 8.93866], [8.934027, 7.14252, 8.93866], [8.934027, 8.935388, 7.145792]]}}, {"cell": "close-packed stack, pure, with no fault", "dft_version": "0.2.0", "k_mesh": [17, 17, 6], "energy_eV": -159149.63501118048, "stress_GPa": [[0.0188, -0.0, 0.0], [-0.0, 0.0188, -0.0], [0.0, -0.0, -0.026]], "total_site_moment_bohr_magnetons": 0.0, "start_made_by": "the ideal lattice", "start_angstrom": {"symbols": ["Cu", "Cu", "Cu", "Cu", "Cu", "Cu", "Cu", "Cu", "Cu", "Cu", "Cu", "Cu", "Cu", "Cu", "Cu", "Cu", "Cu", "Cu", "Cu", "Cu", "Cu", "Cu", "Cu", "Cu"], "cell": [[5.058642, -0.0, 0.0], [2.529321, 4.380912, 0.0], [0.0, -0.0, 12.391091]], "positions": [[0.0, 0.0, 0.0], [1.26466, 2.190456, 0.0], [2.529321, -0.0, 0.0], [3.793981, 2.190456, 0.0], [1.26466, 0.730152, 2.065182], [2.529321, 2.920608, 2.065182], [3.793981, 0.730152, 2.065182], [5.058642, 2.920608, 2.065182], [2.529321, 1.460304, 4.130364], [3.793981, 3.65076, 4.130364], [5.058642, 1.460304, 4.130364], [6.323302, 3.65076, 4.130364], [3.793981, 2.190456, 6.195546], [2.529321, -0.0, 6.195546], [1.26466, 2.190456, 6.195546], [0.0, -0.0, 6.195546], [5.058642, 2.920608, 8.260728], [3.793981, 0.730152, 8.260728], [2.529321, 2.920608, 8.260728], [1.26466, 0.730152, 8.260728], [6.323302, 3.65076, 10.32591], [5.058642, 1.460304, 10.32591], [3.793981, 3.65076, 10.32591], [2.529321, 1.460304, 10.32591]]}, "relaxed_by_dft_angstrom": {"symbols": ["Cu", "Cu", "Cu", "Cu", "Cu", "Cu", "Cu", "Cu", "Cu", "Cu", "Cu", "Cu", "Cu", "Cu", "Cu", "Cu", "Cu", "Cu", "Cu", "Cu", "Cu", "Cu", "Cu", "Cu"], "cell": [[5.058642, 0.0, 0.0], [2.529321, 4.380912, 0.0], [0.0, 0.0, 12.391091]], "positions": [[-0.0, -0.0, 0.0], [1.26466, 2.190456, 0.0], [2.529321, -0.0, 0.0], [3.793981, 2.190456, 0.0], [1.26466, 0.730152, 2.065182], [2.529321, 2.920608, 2.065182], [3.793981, 0.730152, 2.065182], [5.058642, 2.920608, 2.065182], [2.529321, 1.460304, 4.130364], [3.793981, 3.65076, 4.130364], [5.058642, 1.460304, 4.130364], [6.323302, 3.65076, 4.130364], [3.793981, 2.190456, 6.195546], [2.529321, -0.0, 6.195546], [1.26466, 2.190456, 6.195546], [-0.0, -0.0, 6.195546], [5.058642, 2.920608, 8.260728], [3.793981, 0.730152, 8.260728], [2.529321, 2.920608, 8.260728], [1.26466, 0.730152, 8.260728], [6.323302, 3.65076, 10.32591], [5.058642, 1.460304, 10.32591], [3.793981, 3.65076, 10.32591], [2.529321, 1.460304, 10.32591]]}}, {"cell": "close-packed stack, pure, with a fault", "dft_version": "0.2.0", "k_mesh": [17, 17, 6], "energy_eV": -159149.56436518327, "stress_GPa": [[0.0863, -0.001, 0.0045], [-0.001, 0.0851, -0.0026], [0.0045, -0.0026, -0.3107]], "total_site_moment_bohr_magnetons": 0.0, "start_made_by": "the ideal lattice", "start_angstrom": {"symbols": ["Cu", "Cu", "Cu", "Cu", "Cu", "Cu", "Cu", "Cu", "Cu", "Cu", "Cu", "Cu", "Cu", "Cu", "Cu", "Cu", "Cu", "Cu", "Cu", "Cu", "Cu", "Cu", "Cu", "Cu"], "cell": [[5.058642, -0.0, 0.0], [2.529321, 4.380912, 0.0], [-1.26466, 0.730152, 12.391091]], "positions": [[0.0, 0.0, 0.0], [1.26466, 2.190456, 0.0], [2.529321, -0.0, 0.0], [3.793981, 2.190456, 0.0], [1.26466, 0.730152, 2.065182], [2.529321, 2.920608, 2.065182], [3.793981, 0.730152, 2.065182], [5.058642, 2.920608, 2.065182], [2.529321, 1.460304, 4.130364], [3.793981, 3.65076, 4.130364], [5.058642, 1.460304, 4.130364], [6.323302, 3.65076, 4.130364], [3.793981, 2.190456, 6.195546], [5.058642, 4.380912, 6.195546], [1.26466, 2.190456, 6.195546], [2.529321, 4.380912, 6.195546], [5.058642, 2.920608, 8.260728], [3.793981, 0.730152, 8.260728], [2.529321, 2.920608, 8.260728], [1.26466, 0.730152, 8.260728], [1.26466, 3.65076, 10.32591], [0.0, 1.460304, 10.32591], [3.793981, 3.65076, 10.32591], [2.529321, 1.460304, 10.32591]]}, "relaxed_by_dft_angstrom": {"symbols": ["Cu", "Cu", "Cu", "Cu", "Cu", "Cu", "Cu", "Cu", "Cu", "Cu", "Cu", "Cu", "Cu", "Cu", "Cu", "Cu", "Cu", "Cu", "Cu", "Cu", "Cu", "Cu", "Cu", "Cu"], "cell": [[5.058642, 0.0, 0.0], [2.529321, 4.380912, 0.0], [-1.26466, 0.730152, 12.391091]], "positions": [[2.9e-05, -1.7e-05, 0.003569], [1.264689, 2.190439, 0.003569], [2.52935, -1.7e-05, 0.003569], [3.79401, 2.190439, 0.003569], [1.264682, 0.730139, 2.069665], [2.529342, 2.920595, 2.069665], [3.794003, 0.730139, 2.069665], [5.058663, 2.920595, 2.069665], [2.52933, 1.460299, 4.131481], [3.793991, 3.650755, 4.131481], [5.058651, 1.460299, 4.131481], [6.323312, 3.650755, 4.131481], [3.793972, 2.190461, 6.194429], [5.058632, 4.380917, 6.194429], [1.264651, 2.190461, 6.194429], [2.529311, 4.380917, 6.194429], [5.05862, 2.920621, 8.256245], [3.79396, 0.730165, 8.256245], [2.529299, 2.920621, 8.256245], [1.264639, 0.730165, 8.256245], [1.264631, 3.650777, 10.322341], [-2.9e-05, 1.460321, 10.322341], [3.793952, 3.650777, 10.322341], [2.529292, 1.460321, 10.322341]]}}, {"cell": "close-packed stack, one Ta, with no fault", "dft_version": "0.2.0", "k_mesh": [17, 17, 6], "energy_eV": -162461.01565142826, "stress_GPa": [[-0.6102, 0.0, -0.0], [0.0, -0.6102, -0.0], [-0.0, -0.0, -0.0942]], "total_site_moment_bohr_magnetons": 0.0, "start_made_by": "the ideal lattice", "start_angstrom": {"symbols": ["Ta", "Cu", "Cu", "Cu", "Cu", "Cu", "Cu", "Cu", "Cu", "Cu", "Cu", "Cu", "Cu", "Cu", "Cu", "Cu", "Cu", "Cu", "Cu", "Cu", "Cu", "Cu", "Cu", "Cu"], "cell": [[5.106725, -0.0, 0.0], [2.553363, 4.422554, 0.0], [0.0, 0.0, 12.508871]], "positions": [[0.0, 0.0, 0.0], [1.276681, 2.211277, 0.0], [2.553363, -0.0, 0.0], [3.830044, 2.211277, 0.0], [1.276681, 0.737092, 2.084812], [2.553363, 2.948369, 2.084812], [3.830044, 0.737092, 2.084812], [5.106725, 2.948369, 2.084812], [2.553363, 1.474185, 4.169624], [3.830044, 3.685461, 4.169624], [5.106725, 1.474185, 4.169624], [6.383406, 3.685461, 4.169624], [3.830044, 2.211277, 6.254435], [2.553363, -0.0, 6.254435], [1.276681, 2.211277, 6.254435], [0.0, -0.0, 6.254435], [5.106725, 2.948369, 8.339247], [3.830044, 0.737092, 8.339247], [2.553363, 2.948369, 8.339247], [1.276681, 0.737092, 8.339247], [6.383406, 3.685461, 10.424059], [5.106725, 1.474185, 10.424059], [3.830044, 3.685461, 10.424059], [2.553363, 1.474185, 10.424059]]}, "relaxed_by_dft_angstrom": {"symbols": ["Ta", "Cu", "Cu", "Cu", "Cu", "Cu", "Cu", "Cu", "Cu", "Cu", "Cu", "Cu", "Cu", "Cu", "Cu", "Cu", "Cu", "Cu", "Cu", "Cu", "Cu", "Cu", "Cu", "Cu"], "cell": [[5.106725, 0.0, 0.0], [2.553363, 4.422554, 0.0], [0.0, 0.0, 12.508871]], "positions": [[-0.0, -0.0, -0.0], [1.276681, 2.211277, -0.0], [2.553362, -0.0, -0.0], [3.830044, 2.211277, -0.0], [1.291359, 0.745566, 2.155752], [2.553363, 2.931421, 2.155752], [3.815366, 0.745566, 2.155752], [5.106725, 2.948369, 2.079114], [2.553363, 1.474185, 4.227866], [3.836597, 3.681678, 4.190509], [5.106725, 1.481752, 4.190509], [6.376853, 3.681678, 4.190509], [3.830044, 2.211277, 6.254435], [2.553362, -0.0, 6.254435], [1.276681, 2.211277, 6.254435], [-0.0, -0.0, 6.254435], [5.106725, 2.948369, 8.281005], [3.82349, 0.740876, 8.318362], [2.553363, 2.940802, 8.318362], [1.283235, 0.740876, 8.318362], [6.368729, 3.676987, 10.353119], [5.106725, 1.491133, 10.353119], [3.844722, 3.676987, 10.353119], [2.553363, 1.474185, 10.429757]]}}, {"cell": "close-packed stack, one Ta in layer 1 from a fault", "dft_version": "0.2.0", "k_mesh": [17, 17, 6], "energy_eV": -162460.98226345665, "stress_GPa": [[-0.674, -0.0238, -0.1539], [-0.0238, -0.7015, 0.0889], [-0.1539, 0.0889, 0.105]], "total_site_moment_bohr_magnetons": 0.0, "start_made_by": "the ideal lattice", "start_angstrom": {"symbols": ["Ta", "Cu", "Cu", "Cu", "Cu", "Cu", "Cu", "Cu", "Cu", "Cu", "Cu", "Cu", "Cu", "Cu", "Cu", "Cu", "Cu", "Cu", "Cu", "Cu", "Cu", "Cu", "Cu", "Cu"], "cell": [[5.106725, -0.0, 0.0], [2.553363, 4.422554, 0.0], [-1.276681, 0.737092, 12.508871]], "positions": [[0.0, 0.0, 0.0], [1.276681, 2.211277, 0.0], [2.553363, -0.0, 0.0], [3.830044, 2.211277, 0.0], [1.276681, 0.737092, 2.084812], [2.553363, 2.948369, 2.084812], [3.830044, 0.737092, 2.084812], [5.106725, 2.948369, 2.084812], [2.553363, 1.474185, 4.169624], [3.830044, 3.685461, 4.169624], [5.106725, 1.474185, 4.169624], [6.383406, 3.685461, 4.169624], [3.830044, 2.211277, 6.254435], [5.106725, 4.422554, 6.254435], [1.276681, 2.211277, 6.254435], [2.553363, 4.422554, 6.254435], [5.106725, 2.948369, 8.339247], [3.830044, 0.737092, 8.339247], [2.553363, 2.948369, 8.339247], [1.276681, 0.737092, 8.339247], [1.276681, 3.685461, 10.424059], [-0.0, 1.474185, 10.424059], [3.830044, 3.685461, 10.424059], [2.553363, 1.474185, 10.424059]]}, "relaxed_by_dft_angstrom": {"symbols": ["Ta", "Cu", "Cu", "Cu", "Cu", "Cu", "Cu", "Cu", "Cu", "Cu", "Cu", "Cu", "Cu", "Cu", "Cu", "Cu", "Cu", "Cu", "Cu", "Cu", "Cu", "Cu", "Cu", "Cu"], "cell": [[5.106725, 0.0, 0.0], [2.553363, 4.422554, 0.0], [-1.276681, 0.737092, 12.508871]], "positions": [[-0.002132, 0.001231, -0.005837], [1.3028, 2.196197, -0.001307], [2.551961, 0.02948, 0.008732], [3.803813, 2.19775, 0.008732], [1.29344, 0.744766, 2.161413], [2.555096, 2.930019, 2.161413], [3.81642, 0.744958, 2.167372], [5.109453, 2.946794, 2.062062], [2.551008, 1.475544, 4.238868], [3.838255, 3.680721, 4.19123], [5.109254, 1.484447, 4.18639], [6.375783, 3.67814, 4.18639], [3.835754, 2.212132, 6.256021], [5.10884, 4.417181, 6.256021], [1.269668, 2.215326, 6.258748], [2.549936, 4.424532, 6.244297], [5.098985, 2.952838, 8.311297], [3.829447, 0.737437, 8.314348], [2.558211, 2.95082, 8.298771], [1.276983, 0.731668, 8.298771], [1.279185, 3.66718, 10.347241], [0.017084, 1.481157, 10.347241], [3.829691, 3.685665, 10.439277], [2.535215, 1.484662, 10.351217]]}}, {"cell": "close-packed stack, one Ta in layer 2 from a fault", "dft_version": "0.2.0", "k_mesh": [17, 17, 6], "energy_eV": -162460.98239176167, "stress_GPa": [[-0.782, 0.0175, -0.0991], [0.0175, -0.7617, 0.0572], [-0.0991, 0.0572, 0.2444]], "total_site_moment_bohr_magnetons": 0.0, "start_made_by": "the ideal lattice", "start_angstrom": {"symbols": ["Cu", "Cu", "Cu", "Cu", "Ta", "Cu", "Cu", "Cu", "Cu", "Cu", "Cu", "Cu", "Cu", "Cu", "Cu", "Cu", "Cu", "Cu", "Cu", "Cu", "Cu", "Cu", "Cu", "Cu"], "cell": [[5.106725, -0.0, 0.0], [2.553363, 4.422554, 0.0], [-1.276681, 0.737092, 12.508871]], "positions": [[0.0, 0.0, 0.0], [1.276681, 2.211277, 0.0], [2.553363, -0.0, 0.0], [3.830044, 2.211277, 0.0], [1.276681, 0.737092, 2.084812], [2.553363, 2.948369, 2.084812], [3.830044, 0.737092, 2.084812], [5.106725, 2.948369, 2.084812], [2.553363, 1.474185, 4.169624], [3.830044, 3.685461, 4.169624], [5.106725, 1.474185, 4.169624], [6.383406, 3.685461, 4.169624], [3.830044, 2.211277, 6.254435], [5.106725, 4.422554, 6.254435], [1.276681, 2.211277, 6.254435], [2.553363, 4.422554, 6.254435], [5.106725, 2.948369, 8.339247], [3.830044, 0.737092, 8.339247], [2.553363, 2.948369, 8.339247], [1.276681, 0.737092, 8.339247], [1.276681, 3.685461, 10.424059], [-0.0, 1.474185, 10.424059], [3.830044, 3.685461, 10.424059], [2.553363, 1.474185, 10.424059]]}, "relaxed_by_dft_angstrom": {"symbols": ["Cu", "Cu", "Cu", "Cu", "Ta", "Cu", "Cu", "Cu", "Cu", "Cu", "Cu", "Cu", "Cu", "Cu", "Cu", "Cu", "Cu", "Cu", "Cu", "Cu", "Cu", "Cu", "Cu", "Cu"], "cell": [[5.106725, 0.0, 0.0], [2.553363, 4.422554, 0.0], [-1.276681, 0.737092, 12.508871]], "positions": [[-0.022631, -0.005187, -0.062355], [1.269858, 2.23347, -0.062355], [2.563487, -0.005846, -0.068341], [3.827148, 2.212949, 0.000829], [1.2769, 0.736966, 2.08133], [2.55411, 2.947938, 2.08996], [3.830018, 0.737428, 2.090509], [5.106421, 2.948224, 2.090509], [2.573973, 1.478382, 4.23852], [3.836714, 3.665514, 4.23852], [5.09757, 1.47947, 4.241903], [6.385839, 3.684057, 4.166106], [3.830888, 2.21079, 6.314165], [5.114267, 4.4182, 6.283924], [1.280718, 2.218173, 6.268248], [2.549409, 4.41561, 6.268248], [5.112931, 2.945429, 8.337815], [3.835693, 0.733187, 8.337815], [2.548075, 2.951422, 8.336582], [1.272016, 0.739785, 8.329335], [1.279991, 3.683551, 10.39514], [-0.002933, 1.475878, 10.40288], [3.821842, 3.682475, 10.384711], [2.551848, 1.482781, 10.384711]]}}, {"cell": "close-packed stack, one Ta in layer 3 from a fault", "dft_version": "0.2.0", "k_mesh": [17, 17, 6], "energy_eV": -162460.97901484388, "stress_GPa": [[-0.7561, 0.0087, -0.1071], [0.0087, -0.7461, 0.0618], [-0.1071, 0.0618, 0.1801]], "total_site_moment_bohr_magnetons": 0.0, "start_made_by": "the ideal lattice", "start_angstrom": {"symbols": ["Cu", "Cu", "Cu", "Cu", "Cu", "Cu", "Cu", "Cu", "Ta", "Cu", "Cu", "Cu", "Cu", "Cu", "Cu", "Cu", "Cu", "Cu", "Cu", "Cu", "Cu", "Cu", "Cu", "Cu"], "cell": [[5.106725, -0.0, 0.0], [2.553363, 4.422554, 0.0], [-1.276681, 0.737092, 12.508871]], "positions": [[0.0, 0.0, 0.0], [1.276681, 2.211277, 0.0], [2.553363, -0.0, 0.0], [3.830044, 2.211277, 0.0], [1.276681, 0.737092, 2.084812], [2.553363, 2.948369, 2.084812], [3.830044, 0.737092, 2.084812], [5.106725, 2.948369, 2.084812], [2.553363, 1.474185, 4.169624], [3.830044, 3.685461, 4.169624], [5.106725, 1.474185, 4.169624], [6.383406, 3.685461, 4.169624], [3.830044, 2.211277, 6.254435], [5.106725, 4.422554, 6.254435], [1.276681, 2.211277, 6.254435], [2.553363, 4.422554, 6.254435], [5.106725, 2.948369, 8.339247], [3.830044, 0.737092, 8.339247], [2.553363, 2.948369, 8.339247], [1.276681, 0.737092, 8.339247], [1.276681, 3.685461, 10.424059], [-0.0, 1.474185, 10.424059], [3.830044, 3.685461, 10.424059], [2.553363, 1.474185, 10.424059]]}, "relaxed_by_dft_angstrom": {"symbols": ["Cu", "Cu", "Cu", "Cu", "Cu", "Cu", "Cu", "Cu", "Ta", "Cu", "Cu", "Cu", "Cu", "Cu", "Cu", "Cu", "Cu", "Cu", "Cu", "Cu", "Cu", "Cu", "Cu", "Cu"], "cell": [[5.106725, 0.0, 0.0], [2.553363, 4.422554, 0.0], [-1.276681, 0.737092, 12.508871]], "positions": [[-0.001403, 0.00081, -0.058547], [1.270291, 2.214966, -0.023587], [2.551215, -0.005804, -0.012608], [3.833996, 2.216039, -0.012608], [1.255374, 0.731887, 2.020388], [2.547218, 2.969424, 2.020388], [3.840296, 0.731173, 2.016771], [5.104449, 2.949683, 2.094001], [2.552938, 1.47443, 4.169753], [3.829677, 3.685674, 4.170312], [5.106369, 1.474239, 4.170316], [6.383182, 3.685743, 4.170316], [3.850726, 2.21631, 6.322099], [5.112707, 4.402126, 6.322099], [1.266083, 2.217396, 6.32515], [2.555056, 4.421576, 6.248078], [5.106477, 2.948513, 8.396261], [3.83724, 0.732937, 8.36559], [2.55713, 2.955578, 8.350131], [1.272321, 0.730225, 8.350131], [1.283154, 3.679176, 10.42109], [0.00868, 1.471721, 10.42109], [3.824694, 3.68855, 10.425909], [2.546284, 1.478271, 10.416182]]}}], "run_times": ["r²SCAN equation of state in the DFT code (1 atoms): 16 s on 16 vCPUs (Intel Xeon).", "vibrations with the learned potential PET-OMat (108 atoms): 66 s on 16 vCPUs (Intel Xeon).", "search for sites, and vibrations, with the learned potential PET-OMat (108 atoms): 83 s on 16 vCPUs (Intel Xeon).", "r²SCAN relaxation, 3 runs (24 to 108 atoms): 39 to 1,335 s each on 16 vCPUs (AMD EPYC).", "r²SCAN relaxation, 5 runs (24 atoms): 69 to 2,736 s each on 60 vCPUs (AMD EPYC).", "search for states of lower symmetry with the learned potential PET-OMat (24 atoms): 17 s on 16 vCPUs (AMD EPYC)."]}